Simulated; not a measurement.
{"formula": "Ni3Rh2Pt4", "space_group": "C2/m", "property": "Bader charges", "method": {"name": "r²SCAN, with Bader's analysis of the density", "program": "our DFT code", "known_error": "In our tests on over 100 crystals, our DFT code's and VASP's mean charges of an element differed by 0.01 e in the median, and by about 0.3 e at most, in perchlorates, where our DFT code's match a calculation with all the electrons."}, "notes": ["Sites are numbered by element in the order of the structure's list, and are given only where an element's atoms differ by 0.05 e or more.", "A Bader charge is not an oxidation state: in a salt it's usually smaller, and in an alloy it also counts how the atoms share the space.", "Our own script averages the atoms' charges, and gives any maximum of the density on a bond between two like atoms of a non-metal or metalloid to those atoms.", "Electrons between the atoms, as in an electride, count as an atom's unless the density has a maximum there.", "The values leave out spin–orbit coupling.", "The remaining notes are on the crystal's structure and ground state.", "The magnetic orders were compared without spin–orbit coupling, which is strong on Rh, and can change which is lowest.", "r²SCAN can give a metal moments that are too large, or that the real one lacks, and can choose the wrong order."], "values": {"mean_charges_e": {"Ni": 0.4, "Rh": 0.06, "Pt": -0.33}, "charges_of_unlike_sites_e": {"Pt1": -0.28, "Pt2": -0.37}, "mean_basin_volumes_Å3": {"Ni": 10.2, "Rh": 13.8, "Pt": 16.1}}, "structure": {"cell": {"a": 11.465, "b": 3.723, "c": 6.066, "beta": 108.69}, "sites": [["Ni", "2a", 0, 0, 0], ["Ni", "4i", 0.1104, 0, 0.6707], ["Rh", "4i", 0.3337, 0, 0.0025], ["Pt", "4i", 0.2257, 0, 0.3301], ["Pt", "4i", 0.4507, 0, 0.6743]], "relaxed_in": "r²SCAN", "starting_structure": "a calculated one from the Alexandria database"}, "ground_state": {"method": "r²SCAN", "program": "our DFT code", "energy_above_hull_meV_per_atom": 37, "magnetic_order": "ferromagnetic"}, "run_times": {"this_property": ["Our DFT code, r²SCAN single point with Bader charges (9 atoms, 784 k-points, spin-polarised): 82 s on 16 vCPUs (AMD EPYC)."]}}